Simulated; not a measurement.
{"formula": "NaLi2TlBr6", "space_group": "R3", "property": "effective masses", "method": {"name": "r²SCAN+rVV10 without spin–orbit coupling or phonons, as the bare bands' conductivity masses, averaged over each edge's carriers at 300 K", "program": "The DFT code and BoltzTraP2 26.3.1", "known_error": "We have no test on bands as narrow as its holes', whose masses depend strongly on the functional, and whose real carriers often hop as small polarons, while in our tests the electrons' masses of 12 semiconductors were 8% off HSE06's."}, "notes": ["A carrier's mass is the harmonic mean over directions.", "The distance to the next band is the least at one k-point, among the states within 0.1 eV of the edge.", "A density-of-states mass gives the effective density of states at 300 K, and can lie under the conductivity mass where a band isn't parabolic.", "Spin–orbit coupling on its heavy atoms can change the masses markedly.", "Coordinates of k are in the reciprocal axes of the conventional cell.", "The remaining notes are on the crystal's structure and ground state.", "The gap of a halide in r²SCAN+rVV10 is typically 25 to 35% too narrow, by our tests.", "With spin–orbit coupling a gap in r²SCAN+rVV10 is usually too narrow, so it needn't be nearer the real one than the gap without."], "values": {"electron_mass_mₑ": 0.93, "electron_masses_by_direction_mₑ": {"in the ab plane": 0.85, "along c": 1.1}, "electron_density_of_states_mass_mₑ": 0.8, "effective_density_of_conduction_states_at_300_K_per_cm3": 1.8e+19, "conduction_bottom_at": "Γ", "distance_to_the_next_conduction_band_eV": 4.16, "hole_mass_mₑ": 3.3, "hole_masses_by_direction_mₑ": {"in the ab plane": 3.0, "along c": 4.2}, "hole_density_of_states_mass_mₑ": 9.0, "effective_density_of_valence_states_at_300_K_per_cm3": 6.7e+20, "valence_top_at": "near k = (0.27, −0.13, 0.05)", "distance_to_the_next_valence_band_eV": 0.0}, "structure": {"cell": {"a": 6.924, "c": 19.077}, "sites": [["Na", "3a", 0, 0, 0], ["Li", "3a", 0, 0, 0.1955], ["Li", "3a", 0, 0, 0.6972], ["Tl", "3a", 0, 0, 0.5091], ["Br", "9b", 0.0161, 0.3419, 0.7716], ["Br", "9b", 0.0411, 0.6993, 0.2697]], "relaxed_in": "r²SCAN+rVV10", "starting_structure": "a calculated one from the Alexandria database"}, "ground_state": {"method": "r²SCAN+rVV10", "program": "dft", "energy_above_hull_meV_per_atom": 19, "magnetic_order": "none"}, "run_times": {"this_property": ["r²SCAN+rVV10 single point with band energies, 3 runs (10 atoms, 50 k-points): from 13 s (bands at 20 k-points) to 18 s (bands at 40 k-points) on 4 vCPUs (Intel Xeon), summing to 44 s.", "r²SCAN+rVV10 single point with band energies, 4 runs (10 atoms, 50 k-points): from 13 s (bands at 263 k-points) to 28 s (bands at 320 k-points) on 16 vCPUs (Intel Xeon), summing to 81 s.", "BoltzTraP2, band interpolation and Boltzmann transport (10 atoms, 8 bands, 563 irreducible k-points): 23 s on 4 vCPUs (AMD EPYC).", "Together these used 26 vCPU-minutes."]}}